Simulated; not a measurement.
{"formula": "Sn3IrS8", "space_group": "C2/m", "property": "relaxed structure and formation energy", "method": {"name": "r²SCAN+rVV10", "program": "dft", "known_error": "On layered crystals in our tests, it missed measured formation enthalpies by 0.08 eV per atom and volumes by 1.9% on average. Its competing phases and elements may have used any of our builds. Put on one zero, their energies agreed within 0.13 meV per atom in nine of ten, but about one magnetic run in fifty ended in another state."}, "notes": ["The values with spin–orbit coupling rest on a further run, with no atom moved. All the others leave it out.", "The hull is built from a list of measured and predicted phases of these elements, in the same method. Most of those were relaxed by a learned potential and then loosely by DFT, which in a few left the potential's cell as it was.", "In our tests the cohesive energies of 22 transition metals missed by 0.4 eV per atom on average, and a compound carries its elements' errors in proportion.", "The states at the Fermi level are averaged over about 0.1 eV.", "A label such as Sn1 counts that element's sites, in the structure's order."], "values": {"formation_energy_eV_per_atom": -0.489, "energy_above_hull_meV_per_atom": 35, "cohesive_energy_eV_per_atom": 4.04, "band_gap_eV": 0.0, "states_at_fermi_level_per_eV_per_atom": 0.4, "unenhanced_sommerfeld_coefficient_mJ_per_K2_per_mol_of_atoms": 0.94, "density_g_per_cm3": 5.29, "volume_Å3_per_atom": 21.06, "magnetic_order": "none", "formation_energy_with_spin_orbit_eV_per_atom": -0.486, "band_gap_with_spin_orbit_eV": 0.0, "states_at_fermi_level_with_spin_orbit_per_eV_per_atom": 0.43, "dimensions_of_bonding": 2, "is_polar": false, "nearest_neighbours_Å": {"Ir–S": 2.37, "Sn–S": 2.56}, "neighbours": {"Sn1": "6 S at 2.57 Å [SnS₆ octahedron, angles 80 to 100°]", "Sn2": "6 S (2 at 2.56, 2 at 2.57 and 2 at 2.59 Å) [SnS₆ octahedron, angles 81 to 99°]", "Ir": "6 S (4 at 2.37 and 2 at 2.39 Å) [IrS₆ octahedron]", "S1": "3 Sn (1 at 2.57 and 2 at 2.59 Å)", "S2": "1 Ir at 2.39 Å and 2 Sn at 2.57 Å", "S3": "1 Ir at 2.37 Å and 2 Sn at 2.56 and 2.57 Å"}, "shortest_distances_of_other_pairs_Å": {"Sn–Sn": 3.66, "Sn–Ir": 3.66}, "lowest_mixture_of_other_formulas": [{"formula": "SnS2", "space_group": "P-3m1", "share_of_atoms": 0.75, "formation_energy_eV_per_atom": -0.521, "structure_is_from": "the Materials Project"}, {"formula": "IrS2", "space_group": "Pnma", "share_of_atoms": 0.25, "formation_energy_eV_per_atom": -0.531, "structure_is_from": "the Materials Project"}], "energy_above_that_mixture_meV_per_atom": 35}, "structure": {"cell": {"a": 12.724, "b": 7.318, "c": 8.293, "beta": 139.12}, "sites": [["Sn", "2a", 0, 0, 0], ["Sn", "4e", 0.25, 0.25, 0], ["Ir", "2b", 0, 0.5, 0], ["S", "4i", 0.0303, 0, 0.7262], ["S", "4i", 0.4664, 0, 0.2475], ["S", "8j", 0.1986, 0.2678, 0.2448]], "relaxed_in": "r²SCAN+rVV10", "before_relaxation": {"source": "a calculated one, made by putting other elements into a structure from the Materials Project or the Crystallography Open Database and relaxing it with the learned potential PET-OMat", "space_group": "C2/m", "cell": {"a": 12.755, "b": 7.359, "c": 9.351, "beta": 132.81}, "sites": [["Sn", "2a", 0, 0, 0], ["Sn", "4e", 0.25, 0.25, 0], ["Ir", "2b", 0, 0.5, 0], ["S", "4i", 0.0555, 0, 0.7774], ["S", "4i", 0.4441, 0, 0.198], ["S", "8j", 0.1755, 0.2683, 0.1966]]}}, "notes_on_the_results": {"notes": ["DFT reaches this structure both by itself and after a learned potential has taken the relaxation's first steps. No distortion of lower symmetry was looked for, except any that an order of spins or orbitals brings, so the crystal may be unstable against one.", "Through its 6 S, each Sn shares edges with 4 Sn and 2 Ir. Through its 6 S, Ir shares edges with 6 Sn.", "The strongest bonds, judged by their lengths, form layers, and the shortest contact between those is S–S at 3.21 Å.", "The formation energy is relative to grey Sn, fcc Ir and orthorhombic S₈.", "Another structure of this formula, one from Alexandria in space group C2/m too but with its atoms arranged differently, lies 8 meV per atom above the crystal.", "No lower state came from starting with parallel or opposed spins.", "Its Fermi level lies about 0.3 eV below a gap of about 1.7 eV, with 1 hole between them for every 12 atoms."]}, "run_times": {"relaxation_and_ground_state": ["r²SCAN+rVV10 single point, 2 runs (12 atoms, spin-polarised): 17 s (3×3×3 k-mesh) and 18 s (32 k-points) on 4 vCPUs (AMD EPYC).", "r²SCAN+rVV10 single point, 11 runs (light settings): from 7 s (12 atoms, 150 k-points) to 24 s (24 atoms, 80 k-points, spin-polarised) on 16 vCPUs (AMD EPYC), summing to 2.2 min.", "r²SCAN+rVV10 relaxation, 7 runs (12 atoms): from 8 s (4×4×4 k-mesh, 5 steps) to 33 s (135 k-points, spin-polarised, 9 steps) on 16 vCPUs (AMD EPYC), summing to 2.4 min.", "r²SCAN+rVV10 single point with band energies (12 atoms, 180 k-points, bands at 242 k-points): 20 s on 16 vCPUs (AMD EPYC).", "r²SCAN+rVV10 single point with density of states (12 atoms, 80 k-points, 640-point k-mesh for the density of states): 8 s on 16 vCPUs (AMD EPYC).", "r²SCAN+rVV10+SOC single point with density of states (12 atoms, 80 k-points, 640-point k-mesh for the density of states): 33 s on 16 vCPUs (AMD EPYC).", "Together these used 92 vCPU-minutes."]}}